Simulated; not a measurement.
{"material": "amorphous SiO₂/largely crystalline HfO₂ with an oxide layer of 75% Sr and 25% Sn", "family": "dipole layers between amorphous silica and largely crystalline hafnia", "design": {"dopant": "Sr", "codopant": "Sn", "share": 25}, "added_cations_1e14_per_cm2": {"Sn": 1.81, "Sr": 5.44}, "method": "Learned potentials made this structure. NEP89 quenched the two films, and PET-MAD relaxed them, and then, with every mass set to 25 u, melted the middle of the stack at 5000 K, held it at 3200 K for 4.5 ps, cooled it to 1400 K in 9 ps and then to 100 K, and relaxed it. r²SCAN at 500 eV (PAW, Γ point, dipole correction) then relaxed it for up to 12 steps, towards 0.12 eV/Å. Atoms tagged 0 stayed where the potentials put them, and those tagged 2 moved as one body. The undoped stacks' and crystalline oxides' values were calculated beforehand in the DFT code, with the same PAW files. A threshold shift is the vacuum step of a blank, which is the same stack with a layer of HfO₂, less this stack's.", "check_against_measurements": "This method missed its check: for six elements, differences between mean shifts were 0.32 V off, where 0.25 was allowed and predicting no change gives 0.44. That supports a large change's direction, and not its size. The other quantities are unchecked. No measured shift was compared for Sn. Measured with Sr alone, in other stacks: the most negative of five caps of unknown dose (Kirsch et al., Applied Physics Letters, 2008), whose shifts were 0.25 to 0.6 V in size (Sivasubramani et al., VLSI Symposium 2007).", "limits": "There is no silicon channel, gate metal or fixed charge, and the layer was put at the interface by hand. The potentials have no explicit long-range electrostatics. PET-MAD's energies favour large dipoles more than r²SCAN's do, so it probably exaggerates differences between layers. The slab's free faces can set its gap. The melt's height is fixed by an assumed volume for each oxide, which the added thickness mostly repeats.", "note": "This is one small glass. Its step scatters from glass to glass by 0.6 to 1.2 V, depending on the layer, so only the mean of many is a prediction. A state's shares are as the DFT code divides it among the atoms, and another division would give other shares.", "zero_of_the_shifts": "The blank only adds HfO₂ to HfO₂, which should shift nothing, yet its vacuum step lies 0.26 ± 0.05 V from that of the stack with no layer, for an unknown cause. So the zero of these shifts is unsure by about that much, and those from the blank were mostly more negative than the measured ones.", "threshold_shift_of_all_cells_V": {"mean": -0.89, "standard_error": 0.088, "cells": 121, "mean_from_the_stack_with_no_layer": -0.623}, "r2SCAN": {"vacuum_step_hafnia_less_silica_eV": -1.133, "slab_gap_eV": 3.625, "highest_filled_state_shares": {"O": 0.95, "Si": 0.02, "Hf": 0.0, "Sn": 0.0, "Sr": 0.03}, "lowest_empty_state_shares": {"O": 0.61, "Si": 0.05, "Hf": 0.02, "Sn": 0.27, "Sr": 0.05}, "threshold_shift_V": -0.494, "largest_force_left_eV_per_angstrom": 0.074, "dopants": {"Sn": {"effective_coordination_number": 4.42, "oxygen_bond_angstrom": 1.987, "share_of_its_oxygens_on_Si": 0.56, "share_of_its_oxygens_on_Hf": 0.33}, "Sr": {"effective_coordination_number": 5.44, "oxygen_bond_angstrom": 2.582, "share_of_its_oxygens_on_Si": 0.81, "share_of_its_oxygens_on_Hf": 0.3}}, "Si_O_Si_bridges": 40, "oxygens_on_one_Si": 17, "O_O_bonds": 0}, "structure_from_the_learned_potentials": {"cell_angstrom": [10.5, 10.5, 29.0], "elements": "O O O Si O Si Si Si O O O O O O Si O Si Si O O O O O O Si O Si O O Si Si Si O Si O O O Si Si O O O O O O O O Si O O O Si O Si O O O O O O Si O Si O Si O Si O Si O Si O O O O O O O Hf O O O O O O Hf Hf Hf O Hf O Hf O O Hf O O O O O O O O O O Hf O O Hf O O O O Hf O Hf Hf O O O O Hf O Hf O O Hf O O O Hf Hf O O Hf Hf Hf Hf O Hf Hf O O Hf Sn Sr O O Sr Sn Sr Sr O Sr Sr O O O O O O O", "tags": "101000111111111001111000110001010101111100111011101011100000001001110000112112112122122211111222121211211222112211112222212112211111212222212221111111111111111111", "positions_angstrom": [[4.045, 6.082, 10.383], [4.009, 0.845, 5.64], [6.847, 5.612, 17.361], [4.506, 9.771, 5.755], [3.148, 3.468, 6.107], [2.521, 4.906, 6.704], [3.097, 4.942, 9.674], [8.175, 3.085, 8.648], [7.332, 7.053, 13.799], [10.314, 4.926, 12.418], [6.684, 3.094, 12.467], [2.135, 8.769, 14.468], [2.665, 8.437, 11.602], [0.345, 7.826, 12.812], [6.851, 8.523, 13.366], [4.399, 2.02, 8.0], [7.486, 9.611, 5.946], [5.278, 3.101, 8.949], [0.482, 4.373, 20.336], [5.699, 2.161, 10.266], [7.692, 0.781, 11.225], [7.993, 0.663, 5.805], [10.472, 0.589, 6.189], [8.596, 8.468, 5.532], [7.467, 9.806, 10.586], [5.721, 4.732, 8.985], [9.773, 7.464, 6.088], [3.448, 8.718, 5.044], [9.188, 4.302, 8.217], [6.929, 2.988, 14.09], [3.411, 1.947, 6.702], [0.964, 7.657, 14.336], [0.634, 7.739, 5.198], [1.152, 4.323, 11.759], [2.069, 1.305, 7.36], [0.754, 10.259, 11.692], [3.779, 4.759, 14.888], [0.032, 7.692, 16.985], [2.26, 4.715, 14.341], [8.142, 3.166, 10.274], [2.666, 6.396, 5.996], [0.243, 10.16, 8.585], [8.645, 9.098, 9.688], [3.734, 3.474, 9.883], [1.597, 5.01, 10.285], [9.349, 5.873, 6.015], [6.077, 9.783, 9.723], [1.051, 8.715, 11.568], [0.373, 8.003, 10.214], [8.902, 1.745, 8.083], [6.711, 2.874, 8.031], [9.834, 4.478, 6.728], [6.578, 6.248, 10.951], [7.058, 2.284, 11.104], [1.152, 2.733, 11.633], [1.863, 9.152, 6.884], [10.144, 7.732, 7.664], [6.03, 9.548, 5.173], [9.42, 3.087, 5.923], [0.948, 4.583, 6.877], [9.185, 1.55, 6.483], [3.348, 5.159, 8.061], [5.58, 6.156, 9.723], [7.209, 9.273, 7.509], [2.166, 7.961, 5.769], [6.493, 4.442, 14.718], [10.078, 8.74, 8.989], [10.152, 7.783, 15.364], [1.078, 0.036, 7.245], [4.611, 9.432, 7.352], [5.838, 8.989, 8.307], [5.655, 7.423, 8.695], [8.27, 2.154, 17.079], [3.132, 3.939, 20.21], [1.773, 4.227, 23.904], [6.88, 8.881, 19.326], [4.884, 6.594, 19.368], [4.212, 0.718, 23.954], [2.672, 10.102, 19.732], [9.861, 0.413, 15.744], [1.808, 2.48, 21.948], [4.787, 3.663, 17.707], [1.772, 0.726, 23.901], [7.025, 7.721, 23.905], [2.378, 5.911, 18.441], [5.65, 4.221, 22.431], [0.401, 4.223, 22.429], [8.318, 5.97, 23.529], [4.112, 9.495, 18.099], [8.347, 2.41, 18.952], [7.419, 8.816, 11.862], [3.13, 5.959, 20.183], [2.924, 1.728, 18.849], [4.215, 4.22, 23.955], [5.649, 0.719, 22.432], [9.462, 0.722, 23.957], [9.564, 8.778, 17.813], [1.81, 9.471, 21.947], [10.478, 7.688, 20.299], [9.465, 4.222, 23.954], [4.617, 0.58, 20.25], [10.053, 6.216, 17.502], [9.781, 2.474, 22.139], [4.69, 6.894, 16.422], [8.212, 6.914, 19.676], [8.316, 9.469, 23.53], [9.786, 9.475, 22.141], [4.533, 2.469, 22.141], [8.791, 8.913, 19.895], [2.831, 8.082, 19.85], [7.06, 5.972, 21.945], [9.784, 5.972, 22.135], [8.431, 4.384, 19.371], [5.834, 10.333, 18.644], [8.914, 0.355, 19.3], [1.474, 2.61, 19.818], [8.315, 2.471, 23.532], [4.534, 9.468, 22.139], [7.061, 9.466, 21.948], [7.024, 4.224, 23.901], [1.774, 7.72, 23.898], [6.679, 5.651, 19.332], [1.81, 5.968, 21.942], [3.366, 7.595, 17.767], [2.487, 4.772, 12.707], [4.535, 5.969, 22.138], [0.398, 0.725, 22.431], [6.448, 1.773, 19.044], [0.989, 0.732, 20.43], [5.768, 4.18, 20.354], [7.806, 0.825, 15.549], [4.616, 2.723, 19.42], [9.466, 7.72, 23.951], [10.47, 2.342, 18.469], [0.401, 7.721, 22.426], [5.653, 7.719, 22.432], [3.065, 5.969, 23.527], [3.064, 2.471, 23.53], [4.214, 7.719, 23.955], [9.925, 5.85, 19.48], [3.066, 9.468, 23.529], [7.058, 2.47, 21.948], [7.021, 0.72, 23.901], [10.296, 0.426, 17.67], [5.226, 4.931, 16.3], [0.677, 1.378, 13.601], [1.455, 6.141, 14.665], [1.595, 7.925, 16.97], [7.181, 7.89, 16.352], [3.49, 9.404, 13.149], [8.853, 6.564, 11.55], [5.109, 5.713, 12.835], [6.172, 1.779, 14.805], [9.654, 4.678, 15.002], [2.728, 1.327, 10.606], [5.184, 8.399, 13.314], [7.388, 9.628, 14.396], [3.254, 0.771, 12.922], [1.266, 3.551, 14.785], [8.507, 2.604, 14.317], [6.813, 10.259, 16.919], [1.48, 10.184, 18.132]]}, "structure_after_r2SCAN": {"cell_angstrom": [10.5, 10.5, 29.0], "elements": "O O O Si O Si Si Si O O O O O O Si O Si Si O O O O O O Si O Si O O Si Si Si O Si O O O Si Si O O O O O O O O Si O O O Si O Si O O O O O O Si O Si O Si O Si O Si O Si O O O O O O O Hf O O O O O O Hf Hf Hf O Hf O Hf O O Hf O O O O O O O O O O Hf O O Hf O O O O Hf O Hf Hf O O O O Hf O Hf O O Hf O O O Hf Hf O O Hf Hf Hf Hf O Hf Hf O O Hf Sn Sr O O Sr Sn Sr Sr O Sr Sr O O O O O O O", "tags": "101000111111111001111000110001010101111100111011101011100000001001110000112112112122122211111222121211211222112211112222212112211111212222212221111111111111111111", "positions_angstrom": [[4.171, 6.033, 10.403], [4.009, 0.845, 5.64], [7.427, 5.33, 17.212], [4.506, 9.771, 5.755], [3.148, 3.468, 6.107], [2.521, 4.906, 6.704], [3.187, 4.929, 9.687], [8.188, 3.079, 8.64], [7.54, 6.888, 13.665], [10.58, 4.775, 12.552], [6.858, 2.909, 12.493], [2.404, 8.584, 14.339], [2.825, 8.363, 11.436], [0.601, 7.612, 12.739], [7.041, 8.374, 13.29], [4.399, 2.02, 8.0], [7.486, 9.611, 5.946], [5.31, 3.092, 8.939], [1.113, 4.048, 20.221], [5.76, 2.149, 10.263], [7.765, 0.693, 11.168], [7.993, 0.663, 5.805], [10.472, 0.589, 6.189], [8.596, 8.468, 5.532], [7.519, 9.723, 10.543], [5.745, 4.726, 8.888], [9.773, 7.464, 6.088], [3.448, 8.718, 5.044], [9.188, 4.302, 8.217], [7.299, 2.756, 14.067], [3.411, 1.947, 6.702], [1.289, 7.413, 14.23], [0.634, 7.739, 5.198], [1.382, 4.179, 11.815], [2.069, 1.305, 7.36], [0.896, 10.128, 11.701], [4.183, 4.514, 14.868], [0.538, 7.357, 16.92], [2.651, 4.486, 14.335], [8.192, 3.132, 10.264], [2.666, 6.396, 5.996], [0.243, 10.16, 8.585], [8.674, 9.058, 9.616], [3.817, 3.456, 9.869], [1.716, 4.97, 10.365], [9.349, 5.873, 6.015], [6.09, 9.752, 9.735], [1.204, 8.596, 11.513], [0.438, 7.953, 10.172], [8.902, 1.745, 8.083], [6.731, 2.842, 8.023], [9.834, 4.478, 6.728], [6.751, 6.142, 10.849], [7.141, 2.19, 11.072], [1.345, 2.601, 11.606], [1.863, 9.152, 6.884], [10.144, 7.732, 7.664], [6.03, 9.548, 5.173], [9.42, 3.087, 5.923], [0.948, 4.583, 6.877], [9.185, 1.55, 6.483], [3.348, 5.159, 8.061], [5.672, 6.125, 9.685], [7.209, 9.273, 7.509], [2.166, 7.961, 5.769], [6.948, 4.237, 14.672], [10.118, 8.72, 8.985], [10.523, 7.459, 15.33], [1.078, 0.036, 7.245], [4.611, 9.432, 7.352], [5.838, 8.989, 8.307], [5.655, 7.423, 8.695], [8.81, 1.892, 17.003], [3.748, 3.616, 20.107], [2.453, 3.891, 23.79], [7.427, 8.584, 19.302], [5.523, 6.296, 19.259], [4.892, 0.382, 23.84], [3.264, 9.782, 19.588], [10.308, 0.113, 15.648], [2.488, 2.144, 21.833], [5.415, 3.384, 17.636], [2.452, 0.391, 23.786], [7.704, 7.385, 23.791], [3.05, 5.568, 18.285], [6.329, 3.885, 22.317], [1.081, 3.888, 22.314], [8.998, 5.634, 23.414], [4.675, 9.184, 17.992], [8.943, 2.075, 18.884], [7.528, 8.695, 11.775], [3.784, 5.634, 20.046], [3.537, 1.426, 18.694], [4.894, 3.884, 23.841], [6.329, 0.383, 22.318], [10.142, 0.387, 23.842], [10.118, 8.456, 17.759], [2.49, 9.136, 21.832], [11.067, 7.373, 20.205], [10.145, 3.886, 23.84], [5.172, 0.249, 20.148], [10.623, 5.874, 17.454], [10.461, 2.139, 22.024], [5.239, 6.645, 16.313], [8.788, 6.605, 19.569], [8.996, 9.134, 23.416], [10.466, 9.139, 22.027], [5.212, 2.134, 22.027], [9.343, 8.598, 19.859], [3.392, 7.746, 19.703], [7.739, 5.636, 21.831], [10.464, 5.636, 22.021], [9.04, 4.057, 19.272], [6.398, 10.002, 18.56], [9.51, 0.026, 19.246], [2.09, 2.283, 19.681], [8.994, 2.136, 23.417], [5.214, 9.133, 22.024], [7.74, 9.13, 21.834], [7.704, 3.888, 23.787], [2.454, 7.385, 23.784], [7.288, 5.325, 19.181], [2.49, 5.633, 21.828], [3.873, 7.312, 17.628], [2.802, 4.508, 12.691], [5.214, 5.634, 22.024], [1.078, 0.389, 22.317], [7.046, 1.427, 18.984], [1.623, 0.412, 20.316], [6.393, 3.865, 20.245], [8.261, 0.575, 15.473], [5.228, 2.4, 19.324], [10.146, 7.384, 23.837], [11.049, 1.978, 18.379], [1.081, 7.385, 22.312], [6.332, 7.383, 22.317], [3.745, 5.633, 23.413], [3.744, 2.135, 23.416], [4.894, 7.383, 23.841], [10.506, 5.529, 19.439], [3.746, 9.132, 23.415], [7.738, 2.134, 21.834], [7.701, 0.384, 23.787], [10.843, 0.067, 17.567], [5.712, 4.687, 16.231], [1.023, 1.203, 13.593], [1.887, 5.946, 14.573], [2.096, 7.599, 16.829], [7.74, 7.603, 16.176], [3.708, 9.25, 12.996], [9.052, 6.341, 11.567], [5.428, 5.487, 12.802], [6.582, 1.574, 14.868], [10.028, 4.363, 15.133], [2.873, 1.234, 10.518], [5.383, 8.265, 13.278], [7.701, 9.435, 14.295], [3.519, 0.62, 12.794], [1.66, 3.344, 14.836], [8.882, 2.347, 14.191], [7.419, 9.941, 16.87], [2.052, 9.878, 17.984]]}, "run_times": ["melt and quench of 2 cells with the learned potential PET-MAD, 64 runs (162 atoms): 2,131 to 4,715 s each on 4 vCPUs (AMD EPYC, Intel Xeon).", "r²SCAN relaxation, 127 runs (162 atoms): 116 to 2,075 s each on 16 vCPUs (AMD EPYC, Intel Xeon).", "HSE06 single point, 3 runs (162 atoms): 518 to 958 s each on 16 vCPUs (AMD EPYC)."]}